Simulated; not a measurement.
{"formula": "Nb2Co7", "space_group": "Fmmm", "property": "lattice thermal conductivity", "of": {"temperature_K": 300}, "method": {"name": "the phonons' Boltzmann equation with three-phonon, four-phonon and isotope scattering but none by electrons or spins, and wave-like tunnelling between branches, on forces from r²SCAN", "program": "The DFT code, phono3py 4.13 and FourPhonon 1.3, with our own scripts for the force constants", "known_error": "In our test on six metals, against the lattice's part in published calculations that have the electrons' scattering, three came within 15% and three were about 2 to 4 times too high, and four carbides and nitrides that we checked for their high values were 4 to 9 times too high."}, "notes": ["Its metals are perfectly ordered here, and a real alloy of them may not be. The conductivity is the ordered model's. Scattering by disorder is left out, so the disordered alloy's may be several times lower, above all where it mixes unlike masses.", "The conductivity is a mean over directions, for the perfect lattice as it is at 0 K, whether or not that survives to this temperature.", "The force constants were fitted to the forces in 132 randomly displaced supercells, without the long-range forces of Born charges, which need a gap.", "The forces are those of the ferromagnetic state that was calculated, at 0 K. Heat that the spins carry is left out, and so is their scattering of phonons. That scattering would lower the lattice's part, above all where the spins are disordered.", "In r²SCAN the crystal has no gap, or one of under 0.1 eV. Heat that electrons carry, which is most of a good metal's, is left out, and so is their scattering of phonons. In our test, InAs, InSb and black phosphorus, whose calculated gaps are under 0.1 eV, came within 13% of their measured conductivities. Cu, TiC and θ-TaN came within 15% of the lattice's part in published calculations that have that scattering, but W was 4 times as high. Al was about 2 to 3.5 times as high as published even without it. TiN, HfN, TaC and NbC, which were checked for their high values, were 4 to 9 times as high as published lattice parts.", "The strongest bonds set the cubic forces' share, which says little of a loosely held atom.", "The carriers' medians are weighted by the heat that each mode carries, and that of the free path needn't be the product of the other two. These medians follow whichever modes still carry the heat, so more scattering can raise them.", "Branches are counted from the lowest at each wavevector.", "The phonons' mesh has 1,100 wavevectors, and a listed mode's share of the heat is that of all its equivalent wavevectors together. The modes nearest Γ also stand for the longer waves that the mesh misses, so their shares, and those of the lowest frequencies, depend on the mesh.", "Tunnelling between branches is in the conductivity, and is left out of the shares of the heat and of the medians. Tunnelling isn't calculated again for any figure in grains, with one isotope or without four-phonon scattering.", "The grains' walls are taken to scatter every phonon.", "The heat capacity and the diffusivity too are the vibrations' alone.", "The supercells' electrons are smeared by 0.2 eV, which weakens any anomaly that comes from the Fermi surface.", "Wavevectors q are in the reciprocal axes of the conventional cell.", "The remaining notes are on the crystal's structure and ground state.", "r²SCAN puts the magnetic metals Cr, Fe and Co too low in energy beside many of their compounds, so one that has been made can seem unstable, most of all where that element is among its competing phases.", "r²SCAN can give a metal moments that are too large, or that the real one lacks, and can choose the wrong order."], "values": {"conductivity_W_per_m_K": 11, "conductivity_by_axis_W_per_m_K": {"a": 12, "b": 10, "c": 9.4}, "isotopically_pure_conductivity_W_per_m_K": 11, "conductivity_in_100_nm_grains_W_per_m_K": 7.8, "lattice_thermal_diffusivity_mm2_per_s": 3.3, "isochoric_heat_capacity_MJ_per_m3_K": 3.14, "heat_carriers": {"median_free_path_nm": 19, "median_speed_km_per_s": 2.4, "median_lifetime_ps": 8.5, "percent_of_heat_capacity_that_carries_half_the_heat": 3.1}, "frequency_below_which_heat_is_carried_cm-1": {"50%": 95, "90%": 208}, "percent_of_heat_by_frequency_cm-1": {"0 to 25": 4, "25 to 50": 17, "50 to 75": 17, "75 to 100": 17, "100 to 125": 11, "125 to 150": 8, "150 to 175": 8, "175 to 200": 8, "200 to 225": 5, "225 to 250": 3, "over 250": 4}, "percent_of_heat_by_branch": {"1": 20, "2": 18, "3": 22, "4": 6, "5": 3, "6": 2, "7 to 27": 30}, "modes_that_carry_the_most_heat": [{"branch": 3, "at": "q = (0, 1/5, 0)", "equivalent_wavevectors": 2, "frequency_cm-1": 47, "speed_km_per_s": 5.7, "lifetime_ps": 46, "percent_of_heat": 2.3}, {"branch": 3, "at": "q = (0, 1/5, 1/5)", "equivalent_wavevectors": 4, "frequency_cm-1": 57, "speed_km_per_s": 5.6, "lifetime_ps": 30, "percent_of_heat": 2.2}, {"branch": 3, "at": "q = (1/11, 1/5, 1/5)", "equivalent_wavevectors": 8, "frequency_cm-1": 68, "speed_km_per_s": 5.2, "lifetime_ps": 18, "percent_of_heat": 1.9}, {"branch": 3, "at": "q = (0, 0, 1/5)", "equivalent_wavevectors": 2, "frequency_cm-1": 33, "speed_km_per_s": 5.9, "lifetime_ps": 55, "percent_of_heat": 1.8}, {"branch": 2, "at": "q = (0, 0, 1/5)", "equivalent_wavevectors": 2, "frequency_cm-1": 17, "speed_km_per_s": 3.0, "lifetime_ps": 160, "percent_of_heat": 1.3}, {"branch": 3, "at": "q = (1/11, 0, 1/5)", "equivalent_wavevectors": 4, "frequency_cm-1": 49, "speed_km_per_s": 5.4, "lifetime_ps": 21, "percent_of_heat": 1.2}, {"branch": 3, "at": "q = (1/11, 1/5, 0)", "equivalent_wavevectors": 4, "frequency_cm-1": 61, "speed_km_per_s": 5.4, "lifetime_ps": 17, "percent_of_heat": 1.1}, {"branch": 3, "at": "q = (1/11, 1/5, 2/5)", "equivalent_wavevectors": 8, "frequency_cm-1": 85, "speed_km_per_s": 4.9, "lifetime_ps": 13, "percent_of_heat": 1.0}], "heat_capacity_weighted_anharmonic_linewidth_percent_of_frequency": 0.63, "cubic_forces_at_classical_thermal_displacements_percent_of_harmonic": 14, "four_phonon_percent_of_heat_carrying_phonons_scattering": 9, "tunnelling_percent_of_conductivity": 2}, "structure": {"cell": {"a": 4.455, "b": 8.308, "c": 11.885}, "sites": [["Nb", "8i", 0, 0, 0.3665], ["Co", "4a", 0, 0, 0], ["Co", "8e", 0.25, 0.25, 0], ["Co", "16m", 0, 0.1625, 0.1764]], "relaxed_in": "r²SCAN", "starting_structure": "a calculated one from the Materials Cloud three-dimensional crystals database, as copied in the data set Massive Atomic Diversity"}, "ground_state": {"method": "r²SCAN", "program": "dft", "energy_above_hull_meV_per_atom": 11, "magnetic_order": "ferromagnetic"}, "notes_on_the_results": {"notes": ["The conductivity would be 11% higher without four-phonon scattering, and 1% lower in the relaxation-time approximation.", "Our own correction for the longest sound waves, which phono3py's mesh samples poorly, gives 8% of the conductivity.", "A separate calculation of its harmonic spectrum, by frozen waves, found no imaginary mode at its own wavevectors.", "The remaining notes are on the crystal's structure and ground state.", "The crystal's relaxation began in space group C2/m with 9 atoms in the primitive cell, and ended within 0.03 Å of the higher symmetry of space group Fmmm."]}, "run_times": {"this_property": ["Drawing of randomly displaced supercells: 1 s on 4 vCPUs (AMD EPYC).", "r²SCAN single point, 136 runs (spin-polarised): from 39 s (27 atoms, 48 k-points) to 3.3 min (45 atoms, 96 k-points) on 16 vCPUs (AMD EPYC), summing to 3.4 h.", "phono3py and FourPhonon, phonon Boltzmann transport with three-phonon scattering and randomly sampled four-phonon processes, after a fit of force constants to given forces (9 atoms, 1,100 three-phonon q-points): 4.7 min on 16 vCPUs (Intel Xeon).", "Together these used 56 vCPU-hours."]}}